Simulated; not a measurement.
{"material": "amorphous Si₀.₆La₀.₄O₁.₈ on monolayer MoTe₂", "family": "amorphous insulators on monolayer channels", "design": {"channel": "MoTe2", "host": "Si", "guest": "La", "share": 0.4, "nitrogen": 0}, "what": "one periodic stack of amorphous Si₀.₆La₀.₄O₁.₈ and monolayer MoTe₂, with two interfaces", "formula": "La20Mo12H8O94Si30Te24", "method": "A stack is periodic, with one perfect trigonal prismatic sheet of 12 formula units between the two faces of a film of the insulator. The film was melted and quenched alone by the learned potential PET-MAD, with every mass set to 25 u, and four hydrogens on each face, which extra anions balance (two H₂O in an oxide). Restraints kept it within 21 Å, the anions apart, and each hydrogen on an anion near its face. That potential, with D3's dispersion, laid the sheet on the film and set the stack's height. Then r²SCAN+rVV10 relaxed its atoms for up to about eight steps at Γ, and r²SCAN at one other k-point lined up the sheet and the film's middle by the potentials at their atoms. The insulator's edges are medians over 6 cells of the glass alone, which PET-MAD quenched and r²SCAN relaxed. They are from PBE0 with 1/ε∞ of exact exchange, in one snapshot of PET-MAD's zero-point and 300 K vibrations. The sheet is cut from the 2H crystal, as r²SCAN+rVV10 relaxes that. Its edges are the free sheet's in HSE06, each moved as spin–orbit coupling moves r²SCAN's. The code is our DFT code, but for the crystal, the spin–orbit shifts and the glass's ε∞, which are VASP's.", "check_against_measurements": {"summary": "This method failed its check, against 20 barriers for holes by photoemission on MoS₂ and WS₂ of one or more layers. A change of insulator was 1.31 eV off (root mean square), where 0.5 was allowed and predicting no change gives 1.28. The values were 1.0 eV off, and the worst, one each of TiO₂ and ZnO, 2.5 eV. Three changes of channel on silica were 0.95 eV off, against 0.57. Six conduction edges by internal photoemission were from 0.4 eV too low to 1.4 eV too high. These figures are from before hydrogen was tethered to the anions in the melt. The channel's gap, which the barrier for electrons subtracts, is unchecked, as are the density, the permittivity and the bonds.", "properties": {}}, "caveats": ["The barriers rest on the dipoles of the film's faces, which the potential and the assumed amount of hydrogen set, and the standard errors leave that out. The potential feels no long-range field, and nothing keeps a film unpolarised. So a stack's barriers are for the film's middle, between faces whose own can differ by 2 eV. An insulator that is grown on a sheet may meet it quite differently, and its screening of the sheet's gap isn't included.", "A stack has a gap if r²SCAN gives it over 0.3 eV at its one k-point. The others are averaged in, and the mean is unsound if they are the majority.", "By our own rule, a cell is partly crystallised if its cations' strongest Bragg peak is over half a perfect crystal's. Glassy ones have 0.15 to 0.4 of it, and some lie between.", "The hybrid's gaps of these glasses can miss those of real films by about 2 eV either way. Silica's is 9.9 eV against a measured 8.9 (Afanas'ev and Stesmans, 2000).", "The quick quench leaves defects in some films, such as molecules of water, or silicon with under four anions."], "against_photoemission": "This very pair wasn't compared. In the check's SiO₂ on multilayer MoTe₂, the insulator's conduction edge over the channel's valence edge is 0.28 eV below one group's measured value. This design may miss by another amount.", "this_stack": {"electron_barrier_ev": 2.956, "hole_barrier_ev": 3.025, "r2scan_gap_at_one_k_point_ev": 1.487}, "mean_of_all_stacks": {"electron_barrier_ev": 2.613, "hole_barrier_ev": 3.368, "percent_with_a_gap": 100.0}, "partly_crystallised": false, "strongest_bragg_peak_of_the_cations": 0.193, "closest_pair_across_without_hydrogen": {"atoms": "Te–O", "angstrom": 3.3}, "hydrogens_on_no_anion": 0, "oxygens_with_two_or_more_hydrogens": 0, "silicons_with_under_four_anions": 0, "quench_ps": 15.3, "structure_from_learned_potential": {"lattice_angstrom": [[12.271, 0.0, 0.0], [-6.135, 10.627, 0.0], [0.0, 0.0, 26.275]], "sites_fractional": [["Mo", 0.1711, 0.6696, 0.0646], ["Te", 0.8381, 0.336, 0.9957], ["Te", 0.8389, 0.3361, 0.132], ["Mo", 0.3392, 0.0044, 0.0641], ["Te", 0.0036, 0.6681, 0.996], ["Te", 0.005, 0.6703, 0.1327], ["Mo", 0.1716, 0.1701, 0.0636], ["Te", 0.838, 0.8351, 0.9956], ["Te", 0.8381, 0.8364, 0.1315], ["Mo", 0.3385, 0.502, 0.0647], ["Te", 0.0047, 0.1687, 0.995], ["Te", 0.0047, 0.1686, 0.1323], ["Mo", 0.5044, 0.8363, 0.0637], ["Te", 0.1706, 0.4999, 0.9975], ["Te", 0.171, 0.5022, 0.1327], ["Mo", 0.5038, 0.3352, 0.0643], ["Te", 0.1717, 0.0028, 0.995], ["Te", 0.1733, 0.0036, 0.1311], ["Mo", 0.6711, 0.6686, 0.0641], ["Te", 0.3385, 0.3364, 0.9953], ["Te", 0.337, 0.3351, 0.1329], ["Mo", 0.8386, 0.0033, 0.0633], ["Te", 0.5043, 0.6688, 0.9958], ["Te", 0.5046, 0.67, 0.1325], ["Mo", 0.6707, 0.1704, 0.0637], ["Te", 0.3381, 0.8381, 0.9966], ["Te", 0.3381, 0.8362, 0.1325], ["Mo", 0.8382, 0.5026, 0.0643], ["Te", 0.505, 0.1706, 0.9957], ["Te", 0.5037, 0.1691, 0.133], ["Mo", 0.0052, 0.8363, 0.0637], ["Te", 0.6715, 0.5019, 0.996], ["Te", 0.6705, 0.5017, 0.1323], ["Mo", 0.0041, 0.3343, 0.0643], ["Te", 0.6712, 0.0036, 0.9951], ["Te", 0.6708, 0.0035, 0.131], ["O", 0.2941, 0.0419, 0.3491], ["O", 0.7961, 0.3695, 0.7463], ["O", 0.239, 0.8158, 0.3917], ["Si", 0.7867, 0.5462, 0.6429], ["O", 0.7078, 0.973, 0.2554], ["O", 0.2732, 0.3745, 0.6541], ["O", 0.9867, 0.249, 0.6972], ["La", 0.0628, 0.7068, 0.3291], ["O", 0.1817, 0.7416, 0.6566], ["O", 0.8487, 0.481, 0.4364], ["Si", 0.375, 0.2121, 0.5458], ["O", 0.7387, 0.8632, 0.53], ["O", 0.3145, 0.3717, 0.2991], ["La", 0.2139, 0.662, 0.742], ["O", 0.8502, 0.2723, 0.4407], ["O", 0.7919, 0.8047, 0.3779], ["Si", 0.6345, 0.6719, 0.6672], ["La", 0.4454, 0.8008, 0.6414], ["Si", 0.7292, 0.2425, 0.7091], ["O", 0.0001, 0.5996, 0.7744], ["La", 0.7843, 0.7112, 0.5437], ["O", 0.2618, 0.9829, 0.683], ["O", 0.6662, 0.4107, 0.6493], ["O", 0.029, 0.8863, 0.5147], ["O", 0.6095, 0.3749, 0.4491], ["O", 0.6817, 0.6496, 0.2372], ["O", 0.5218, 0.6003, 0.7974], ["Si", 0.3465, 0.639, 0.5317], ["O", 0.4282, 0.3962, 0.3885], ["O", 0.9021, 0.7191, 0.2893], ["Si", 0.4588, 0.4427, 0.7942], ["O", 0.3676, 0.746, 0.8135], ["O", 0.08, 0.3167, 0.2912], ["O", 0.3775, 0.7124, 0.3406], ["O", 0.8104, 0.2797, 0.6564], ["Si", 0.055, 0.0736, 0.7859], ["La", 0.2449, 0.6262, 0.4202], ["O", 0.2938, 0.7291, 0.5089], ["O", 0.7129, 0.6583, 0.4603], ["Si", 0.8738, 0.3907, 0.4757], ["O", 0.3424, 0.3047, 0.5146], ["O", 0.0291, 0.9829, 0.8328], ["O", 0.6084, 0.7639, 0.6348], ["O", 0.5115, 0.2267, 0.5289], ["O", 0.6088, 0.8402, 0.7879], ["Si", 0.9053, 0.1758, 0.7481], ["O", 0.7611, 0.1428, 0.7391], ["La", 0.4679, 0.2939, 0.6814], ["Si", 0.2279, 0.884, 0.6368], ["Si", 0.9133, 0.5077, 0.7306], ["O", 0.2762, 0.5551, 0.2679], ["O", 0.6641, 0.2875, 0.2416], ["O", 0.1242, 0.3534, 0.8756], ["O", 0.2203, 0.7394, 0.274], ["O", 0.7413, 0.6533, 0.6365], ["La", 0.6583, 0.0866, 0.4103], ["O", 0.865, 0.5863, 0.6973], ["Si", 0.6511, 0.7332, 0.7826], ["O", 0.1806, 0.9661, 0.4364], ["Si", 0.2174, 0.429, 0.3059], ["La", 0.0757, 0.5821, 0.5792], ["O", 0.8018, 0.0318, 0.3911], ["Si", 0.6093, 0.8627, 0.5239], ["La", 0.4762, 0.497, 0.4636], ["O", 0.1963, 0.4761, 0.7948], ["O", 0.3813, 0.4049, 0.8463], ["O", 0.5002, 0.7068, 0.524], ["Si", 0.4896, 0.8646, 0.7836], ["Si", 0.7973, 0.6944, 0.4105], ["La", 0.2898, 0.8755, 0.8607], ["O", 0.0062, 0.4752, 0.5041], ["O", 0.9621, 0.2758, 0.7953], ["O", 0.3412, 0.5992, 0.6997], ["O", 0.3905, 0.0995, 0.8708], ["O", 0.6873, 0.7227, 0.7237], ["O", 0.2062, 0.8792, 0.7766], ["O", 0.3593, 0.134, 0.7585], ["O", 0.1418, 0.2245, 0.7966], ["O", 0.3678, 0.4058, 0.743], ["O", 0.1127, 0.0192, 0.7423], ["La", 0.1979, 0.3195, 0.576], ["O", 0.2967, 0.6113, 0.5898], ["Si", 0.5786, 0.912, 0.2911], ["O", 0.4836, 0.6677, 0.414], ["O", 0.2913, 0.5076, 0.5007], ["Si", 0.3634, 0.4828, 0.6923], ["O", 0.4263, 0.0274, 0.43], ["La", 0.4822, 0.1665, 0.2944], ["O", 0.7444, 0.562, 0.3772], ["O", 0.551, 0.3883, 0.7823], ["O", 0.5105, 0.5877, 0.3229], ["O", 0.8846, 0.5815, 0.5961], ["O", 0.6951, 0.3186, 0.3641], ["La", 0.9522, 0.3701, 0.3482], ["La", 0.4203, 0.9623, 0.5175], ["O", 0.9222, 0.4968, 0.2975], ["O", 0.0071, 0.4774, 0.6931], ["O", 0.9671, 0.9788, 0.4375], ["O", 0.0241, 0.0005, 0.2383], ["O", 0.0639, 0.5581, 0.3821], ["O", 0.755, 0.3457, 0.5169], ["O", 0.582, 0.188, 0.7111], ["La", 0.9605, 0.7852, 0.7994], ["O", 0.5667, 0.0194, 0.3204], ["O", 0.3205, 0.1404, 0.2516], ["O", 0.7655, 0.7511, 0.8166], ["O", 0.065, 0.7726, 0.8713], ["O", 0.5891, 0.9348, 0.475], ["Si", 0.0363, 0.9007, 0.452], ["Si", 0.6337, 0.3643, 0.5112], ["Si", 0.7186, 0.4262, 0.4042], ["La", 0.5395, 0.1951, 0.8031], ["O", 0.0969, 0.098, 0.5711], ["O", 0.2746, 0.0597, 0.5339], ["Si", 0.2388, 0.0032, 0.7421], ["O", 0.2142, 0.4616, 0.365], ["O", 0.4357, 0.8536, 0.7267], ["La", 0.3427, 0.5674, 0.863], ["Si", 0.3253, 0.7031, 0.2811], ["O", 0.3516, 0.9233, 0.6031], ["Si", 0.1085, 0.3329, 0.8127], ["La", 0.8293, 0.8456, 0.2747], ["O", 0.2281, 0.6679, 0.8938], ["O", 0.1209, 0.8917, 0.6012], ["Si", 0.5006, 0.6957, 0.3549], ["La", 0.1746, 0.1336, 0.2999], ["O", 0.9246, 0.0577, 0.7598], ["O", 0.5353, 0.3873, 0.3015], ["Si", 0.1286, 0.9914, 0.5576], ["O", 0.6314, 0.4825, 0.5359], ["La", 0.7494, 0.5048, 0.2735], ["Si", 0.9637, 0.3432, 0.6612], ["O", 0.969, 0.0027, 0.3372], ["O", 0.9491, 0.7594, 0.4264], ["Si", 0.2917, 0.9646, 0.3995], ["O", 0.3669, 0.2345, 0.6051], ["O", 0.0365, 0.3793, 0.6085], ["O", 0.6133, 0.8269, 0.3292], ["O", 0.4602, 0.8125, 0.2552], ["O", 0.5096, 0.5309, 0.6712], ["Si", 0.882, 0.9635, 0.387], ["O", 0.5569, 0.9181, 0.5684], ["Si", 0.451, 0.4346, 0.33], ["O", 0.5039, 0.9858, 0.8144], ["H", 0.7262, 0.0449, 0.2347], ["H", 0.0695, 0.9868, 0.2114], ["H", 0.7147, 0.2692, 0.2192], ["H", 0.5926, 0.6188, 0.2378], ["H", 0.1067, 0.2815, 0.8963], ["H", 0.1667, 0.6295, 0.9205], ["H", 0.0356, 0.6899, 0.8853], ["H", 0.3479, 0.1443, 0.8809]]}, "structure_after_r2scan": {"lattice_angstrom": [[12.271, 0.0, 0.0], [-6.135, 10.627, 0.0], [0.0, 0.0, 26.275]], "sites_fractional": [["Mo", 0.1888, 0.6673, 0.0639], ["Te", 0.8563, 0.3188, 0.9925], ["Te", 0.8571, 0.3166, 0.1354], ["Mo", 0.372, 0.9854, 0.0631], ["Te", 0.0186, 0.6492, 0.994], ["Te", 0.0225, 0.6522, 0.1359], ["Mo", 0.1888, 0.1649, 0.0638], ["Te", 0.855, 0.8166, 0.9914], ["Te", 0.852, 0.8166, 0.1334], ["Mo", 0.3698, 0.4833, 0.0641], ["Te", 0.0235, 0.1514, 0.9922], ["Te", 0.0213, 0.1506, 0.1347], ["Mo", 0.5057, 0.8015, 0.0627], ["Te", 0.1909, 0.4864, 0.0022], ["Te", 0.1885, 0.4847, 0.1273], ["Mo", 0.5059, 0.3017, 0.0648], ["Te", 0.1885, 0.9832, 0.0005], ["Te", 0.1908, 0.9835, 0.1252], ["Mo", 0.6872, 0.664, 0.0628], ["Te", 0.3553, 0.3165, 0.9928], ["Te", 0.3535, 0.317, 0.1365], ["Mo", 0.8703, 0.9844, 0.0625], ["Te", 0.5203, 0.6488, 0.9918], ["Te", 0.5216, 0.6509, 0.1347], ["Mo", 0.6892, 0.1679, 0.0636], ["Te", 0.3552, 0.8193, 0.9922], ["Te", 0.3562, 0.8183, 0.1349], ["Mo", 0.8699, 0.4833, 0.0649], ["Te", 0.5234, 0.1535, 0.9925], ["Te", 0.5216, 0.1498, 0.1358], ["Mo", 0.0063, 0.8029, 0.0635], ["Te", 0.688, 0.4814, 0.0017], ["Te", 0.6881, 0.4839, 0.1271], ["Mo", 0.0086, 0.3034, 0.0633], ["Te", 0.688, 0.9853, 0.0001], ["Te", 0.6877, 0.9845, 0.1238], ["O", 0.2936, 0.0454, 0.3491], ["O", 0.7793, 0.3769, 0.7493], ["O", 0.2585, 0.8203, 0.3798], ["Si", 0.7721, 0.5642, 0.647], ["O", 0.7276, 0.98, 0.2538], ["O", 0.2805, 0.3868, 0.6447], ["O", 0.9698, 0.258, 0.706], ["La", 0.0832, 0.7069, 0.3176], ["O", 0.1621, 0.7488, 0.6564], ["O", 0.8613, 0.495, 0.447], ["Si", 0.3777, 0.2254, 0.5499], ["O", 0.7296, 0.8633, 0.5401], ["O", 0.3331, 0.379, 0.303], ["La", 0.1935, 0.6635, 0.7437], ["O", 0.8529, 0.2777, 0.4438], ["O", 0.8181, 0.8218, 0.3767], ["Si", 0.6277, 0.6943, 0.6732], ["La", 0.4232, 0.8044, 0.641], ["Si", 0.7101, 0.2456, 0.7147], ["O", 0.9824, 0.6033, 0.777], ["La", 0.7952, 0.7238, 0.5442], ["O", 0.2498, 0.987, 0.6841], ["O", 0.6553, 0.4273, 0.6526], ["O", 0.0333, 0.9107, 0.5136], ["O", 0.6208, 0.3822, 0.4471], ["O", 0.6868, 0.6372, 0.238], ["O", 0.4992, 0.6058, 0.7953], ["Si", 0.3373, 0.6524, 0.5258], ["O", 0.4202, 0.4118, 0.3973], ["O", 0.9106, 0.7155, 0.2913], ["Si", 0.434, 0.4483, 0.792], ["O", 0.3454, 0.7494, 0.816], ["O", 0.1203, 0.3035, 0.2635], ["O", 0.3889, 0.7022, 0.3329], ["O", 0.7895, 0.2769, 0.6616], ["Si", 0.0372, 0.0755, 0.786], ["La", 0.2531, 0.6331, 0.4119], ["O", 0.305, 0.7502, 0.4968], ["O", 0.7192, 0.6806, 0.4606], ["Si", 0.8758, 0.3906, 0.4821], ["O", 0.3485, 0.3293, 0.5262], ["O", 0.0152, 0.983, 0.8321], ["O", 0.5995, 0.7934, 0.6481], ["O", 0.5073, 0.2373, 0.5249], ["O", 0.5878, 0.8458, 0.7906], ["Si", 0.8835, 0.177, 0.7549], ["O", 0.7401, 0.146, 0.7457], ["La", 0.4562, 0.3054, 0.6845], ["Si", 0.212, 0.8925, 0.636], ["Si", 0.8936, 0.5148, 0.7329], ["O", 0.3118, 0.5569, 0.2545], ["O", 0.6684, 0.2902, 0.2442], ["O", 0.1102, 0.3544, 0.8787], ["O", 0.2388, 0.7284, 0.2627], ["O", 0.7287, 0.6726, 0.6389], ["La", 0.6734, 0.0835, 0.4124], ["O", 0.8489, 0.6009, 0.7022], ["Si", 0.6321, 0.7399, 0.7867], ["O", 0.1998, 0.9485, 0.4418], ["Si", 0.2309, 0.4271, 0.2898], ["La", 0.0545, 0.5788, 0.5884], ["O", 0.8311, 0.049, 0.3909], ["Si", 0.6034, 0.8669, 0.5287], ["La", 0.485, 0.5168, 0.47], ["O", 0.1728, 0.477, 0.7966], ["O", 0.3571, 0.4104, 0.8444], ["O", 0.4923, 0.7113, 0.5268], ["Si", 0.4668, 0.8677, 0.7855], ["Si", 0.811, 0.7105, 0.4131], ["La", 0.2545, 0.8697, 0.8611], ["O", 0.0042, 0.4629, 0.5143], ["O", 0.9401, 0.2727, 0.8034], ["O", 0.3053, 0.5939, 0.6939], ["O", 0.355, 0.0924, 0.8741], ["O", 0.6879, 0.7354, 0.7303], ["O", 0.1817, 0.8797, 0.7765], ["O", 0.3339, 0.1353, 0.7612], ["O", 0.1229, 0.2261, 0.7978], ["O", 0.3433, 0.4114, 0.7403], ["O", 0.0914, 0.0221, 0.7404], ["La", 0.179, 0.3392, 0.5688], ["O", 0.2749, 0.6222, 0.5823], ["Si", 0.5976, 0.9178, 0.289], ["O", 0.4896, 0.682, 0.4135], ["O", 0.2877, 0.5218, 0.4942], ["Si", 0.3477, 0.4904, 0.6884], ["O", 0.4408, 0.0299, 0.424], ["La", 0.4856, 0.1625, 0.2981], ["O", 0.7635, 0.5778, 0.3816], ["O", 0.5259, 0.3925, 0.782], ["O", 0.5349, 0.5915, 0.3281], ["O", 0.8725, 0.5996, 0.6007], ["O", 0.7371, 0.3522, 0.364], ["La", 0.9587, 0.3777, 0.3483], ["La", 0.4159, 0.9749, 0.5151], ["O", 0.9401, 0.4976, 0.29], ["O", 0.9838, 0.4844, 0.6932], ["O", 0.013, 0.0036, 0.4262], ["O", 0.0339, 0.9733, 0.2305], ["O", 0.0609, 0.5663, 0.3829], ["O", 0.7512, 0.3435, 0.5206], ["O", 0.5639, 0.195, 0.7169], ["La", 0.928, 0.7836, 0.798], ["O", 0.5809, 0.0221, 0.3186], ["O", 0.3405, 0.1441, 0.2472], ["O", 0.7385, 0.7544, 0.825], ["O", 0.0299, 0.7578, 0.8685], ["O", 0.5993, 0.9445, 0.4784], ["Si", 0.0565, 0.9115, 0.4518], ["Si", 0.6363, 0.3708, 0.5101], ["Si", 0.7425, 0.4446, 0.4083], ["La", 0.5088, 0.196, 0.8076], ["O", 0.0981, 0.1224, 0.5697], ["O", 0.2715, 0.0777, 0.5329], ["Si", 0.217, 0.0047, 0.7421], ["O", 0.1851, 0.4609, 0.3423], ["O", 0.4121, 0.8509, 0.7283], ["La", 0.3211, 0.5709, 0.8648], ["Si", 0.3486, 0.6998, 0.2721], ["O", 0.3303, 0.9232, 0.6], ["Si", 0.0899, 0.3339, 0.8159], ["La", 0.8374, 0.8391, 0.2728], ["O", 0.1915, 0.6555, 0.8913], ["O", 0.1094, 0.912, 0.6023], ["Si", 0.5159, 0.701, 0.3542], ["La", 0.179, 0.1424, 0.2846], ["O", 0.9029, 0.0578, 0.7635], ["O", 0.5413, 0.3786, 0.3174], ["Si", 0.128, 0.0138, 0.5575], ["O", 0.6397, 0.4936, 0.5334], ["La", 0.7534, 0.4995, 0.2819], ["Si", 0.9426, 0.343, 0.6669], ["O", 0.9795, 0.0157, 0.3272], ["O", 0.9569, 0.7673, 0.4337], ["Si", 0.303, 0.9641, 0.3958], ["O", 0.3813, 0.2215, 0.6099], ["O", 0.0204, 0.3777, 0.6155], ["O", 0.6287, 0.833, 0.329], ["O", 0.4848, 0.8175, 0.251], ["O", 0.5011, 0.555, 0.6764], ["Si", 0.9102, 0.9806, 0.3814], ["O", 0.5409, 0.9209, 0.5694], ["Si", 0.4594, 0.4372, 0.3391], ["O", 0.4777, 0.9883, 0.8156], ["H", 0.7172, 0.9982, 0.2186], ["H", 0.0806, 0.946, 0.2096], ["H", 0.7313, 0.2696, 0.234], ["H", 0.598, 0.6068, 0.2419], ["H", 0.1054, 0.2848, 0.8976], ["H", 0.1244, 0.6064, 0.9148], ["H", 0.0098, 0.6709, 0.8701], ["H", 0.3039, 0.1299, 0.8817]]}, "definitions": "The barrier for holes is the channel's valence edge less the insulator's, and that for electrons is the insulator's conduction edge less the channel's. By our own rule, the glass's valence edge passes over one filled level for every 20 anions, which in oxides usually puts it 0.2 to 0.7 eV under the highest, and with nitrogen can put it further. Its conduction edge passes over up to as many empty levels that are spread over fewer than ten atoms.", "run_times": ["r²SCAN and HSE06 on the channel in our DFT code, 2 runs (3 to 12 atoms): 17 to 235 s each on 16 vCPUs (AMD EPYC, Intel Xeon).", "melt, quench and vibrations of the glass with PET-MAD, 6 runs (112 atoms): 1,949 to 2,708 s each on 4 vCPUs (AMD EPYC).", "r²SCAN relaxation of the glass in our DFT code, 6 runs (112 atoms): 209 to 543 s each on 16 vCPUs (AMD EPYC).", "levels of the glass in our DFT code, once with HSE06 and twice with dielectric-dependent PBE0, 6 runs (112 atoms): 307 to 638 s each on 16 vCPUs (AMD EPYC).", "melt and quench of the film with PET-MAD, 16 runs (152 atoms): 1,329 to 2,670 s each on 4 vCPUs (AMD EPYC, Intel Xeon).", "relaxation of the sheet on the film with PET-MAD and D3, 16 runs (188 atoms): 580 to 954 s each on 4 vCPUs (AMD EPYC).", "r²SCAN+rVV10 relaxation of the stack in our DFT code, 16 runs (188 atoms): 109 to 526 s each on 16 vCPUs (AMD EPYC, Intel Xeon)."]}